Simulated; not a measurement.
{"formula": "OsOBr2", "space_group": "Immm", "property": "effective masses", "method": {"name": "r²SCAN+rVV10 without spin–orbit coupling or phonons, as the bare bands' conductivity masses, averaged over each edge's carriers at 300 K", "program": "The DFT code and BoltzTraP2 26.3.1", "known_error": "We have no test on magnets, whose masses depend strongly on the functional."}, "notes": ["The layers lie in the ab plane.", "A carrier's mass is the harmonic mean over directions.", "The distance to the next band is the least at one k-point, among the states within 0.1 eV of the edge.", "Spin–orbit coupling on its heavy atoms can change the masses markedly.", "The moments are held in their order, which a real crystal may have lost at 300 K. Another order, even of nearly the same energy, can halve or double a heavy mass.", "The remaining notes are on the crystal's structure and ground state.", "Without a U, the gap in r²SCAN+rVV10 of a compound with moments on an open d shell can be several times too narrow.", "r²SCAN+rVV10 can choose the wrong magnetic order, or give one to a crystal that really has none."], "caution": "Some of these results are doubtful; see the notes after them.", "structure": {"cell": {"a": 3.701, "b": 3.767, "c": 11.91}, "sites": [["Os", "2a", 0, 0, 0], ["O", "2b", 0, 0.5, 0.5], ["Br", "4j", 0.5, 0, 0.3577]], "relaxed_in": "r²SCAN+rVV10", "starting_structure": "a calculated one from the Open Quantum Materials Database"}, "values": {"electron_mass_mₑ": 0.26, "electron_masses_by_direction_mₑ": {"along a": 0.088, "along b": 8.4, "along c": 42}, "electron_mass_within_layers_mₑ": 0.17, "electron_density_of_states_mass_mₑ": 4.2, "effective_density_of_conduction_states_at_300_K_per_cm3": 2.1e+20, "distance_to_the_next_conduction_band_of_its_spin_eV": 0.0, "hole_mass_mₑ": 0.4, "hole_masses_by_direction_mₑ": {"along a": 0.14, "along b": 7.2, "along c": 14}, "hole_mass_within_layers_mₑ": 0.27, "hole_density_of_states_mass_mₑ": 2.6, "effective_density_of_valence_states_at_300_K_per_cm3": 1e+20, "distance_to_the_next_valence_band_of_its_spin_eV": 0.02}, "ground_state": {"method": "r²SCAN+rVV10", "program": "dft", "energy_above_hull_meV_per_atom": 0, "magnetic_order": "antiferromagnetic"}, "notes_on_the_results": {"notes": ["The gap of these bands, 0.49 eV, is well under HSE06's, 1.70, so a light band's mass is probably too light.", "The magnetic cell is twice as large as the crystal's primitive cell. That folds the bands, so the next band can be the same one, brought from another wavevector.", "The remaining notes are on the crystal's structure and ground state.", "The crystal's relaxation began in space group C2/m with 4 atoms in the primitive cell, and ended within 0.03 Å of the higher symmetry of space group Immm.", "The ground state leaves out spin–orbit coupling, which is strong on Os, and can change or remove the moments, and with them the order and any gap.", "By the formula's charges, its Os has four 5d electrons, and in an octahedron spin–orbit coupling usually leaves such an ion with no moment (J = 0). So the real crystal may well have no moments on Os, and no order of them. In our tests K₂OsBr₆ and Ba₂YIrO₆ kept their moments even with the coupling, though both are really non-magnetic (Warzanowski et al., doi:10.1103/PhysRevB.108.125120, 2023; and Hammerath et al., arXiv:1707.06027, 2017)."]}, "run_times": {"this_property": ["r²SCAN+rVV10 single point with band energies, 5 runs (8 atoms, 240 k-points, spin-polarised): from 9 s (bands at 320 k-points) to 18 s (bands at 259 k-points) on 16 vCPUs, summing to 67 s.", "BoltzTraP2, band interpolation and Boltzmann transport (8 atoms, 8 bands, 596 irreducible k-points): 8 s on 4 vCPUs (Intel Xeon).", "Together these used 18 vCPU-minutes."]}}